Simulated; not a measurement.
{"formula": "ScNbFe2", "space_group": "Fm-3m", "property": "plasma frequency and Fermi velocity", "method": {"name": "r²SCAN", "program": "The DFT code and BoltzTraP2 26.3.1", "known_error": "In our tests on 28 metals, its plasma frequencies missed the measured ones by 13% in the median and were mostly too high, most of all in the magnets Fe and FeSn, at 1.7 and 2.6 times the measured."}, "notes": ["BoltzTraP2 interpolated the bands from 396 irreducible k-points. The sums over the Fermi surface are at 300 K, without spin–orbit coupling, averaged over magnetic domains. The plasma frequency is Drude's, unscreened. All electrons are taken to have one mean free path λ, which isn't calculated. Correlations that make electrons heavier are left out.", "These are the figures of the magnetic order that is given, and can change much with that order.", "The remaining notes are on the crystal's structure and ground state.", "r²SCAN puts the magnetic metals Cr, Fe and Co too low in energy beside many of their compounds, so one that has been made can seem unstable, most of all where that element is among its competing phases.", "r²SCAN can give a metal moments that are too large, or that the real one lacks, and can choose the wrong order."], "caution": "The crystal's structure or ground state is in some doubt; see the notes after the results.", "structure": {"cell": {"a": 6.2}, "sites": [["Sc", "4a", 0, 0, 0], ["Nb", "4b", 0.5, 0.5, 0.5], ["Fe", "8c", 0.25, 0.25, 0.25]], "relaxed_in": "r²SCAN", "starting_structure": "a calculated one from the Alexandria database"}, "values": {"plasma_frequency_eV": 3.35, "rms_fermi_velocity_1e5_m_per_s": 3.29, "resistivity_times_mean_free_path_1e-16_ohm_m2": 16.1}, "ground_state": {"method": "r²SCAN", "program": "dft", "energy_above_hull_meV_per_atom": 173, "magnetic_order": "antiferromagnetic"}, "notes_on_the_results": {"notes": ["On their own k-mesh, these sums have 0.59 states per eV and atom at the Fermi level.", "The remaining notes are on the crystal's structure and ground state.", "In its magnetic order, a distortion strains the crystal by up to 0.6%, which is averaged out in the structure that is given."]}, "run_times": {"this_property": ["r²SCAN single point with band energies, 5 runs (8 atoms, 720 k-points, spin-polarised): from 23 s (bands at 168 k-points) to 38 s (bands at 320 k-points) on 16 vCPUs (Intel Xeon), summing to 2.7 min.", "BoltzTraP2, band interpolation and Boltzmann transport, 3 runs (8 atoms, 14 bands): from 3 s (75 irreducible k-points) to 4 s (396 irreducible k-points) on 4 vCPUs (AMD EPYC), summing to 10 s.", "Together these used 44 vCPU-minutes."]}}